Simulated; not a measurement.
{"formula": "C4H9Li2MoNO9", "space_group": "C2/m", "property": "electric field gradients and quadrupole couplings", "method": {"name": "r²SCAN+U+rVV10 (U = 2.7 eV on Mo)", "program": "dft", "known_error": "In our tests on 74 crystals, none a known magnet or with a U, 83 quadrupole couplings lay typically 10% from the measured ones, but small ones can be far off, and in four salts with nearly degenerate d orbitals Fe's Mössbauer splittings were mostly 1.6 to 3 times too large."}, "notes": ["The gradients are for atoms at rest. Vzz is the tensor's principal value of largest size. A coupling is the size of eQVzz/h, for the isotope's tabulated quadrupole moment Q (Stone, IAEA, INDC(NDS)-0833, 2021). A site's number counts its element's sites in the structure's order.", "Our tests had no ²H, and no ¹⁴N in a molecule. Where water or a CH₃, NH₃ or NH₄ group turns, a measured coupling is an average, and can be far smaller.", "The remaining notes are on the crystal's structure and ground state.", "In our tests on oxides, the gap in r²SCAN with a U missed measured ones by 0.5 eV on average, and was about as often too wide as too narrow."], "caution": "Some of these results are doubtful; see the notes after them.", "values": {"sites": {"Li1": {"Vzz_1e21_V_per_m2": -0.042, "asymmetry": 0.14, "isotope": "7Li", "quadrupole_coupling_size_MHz": 0.041, "highest_NQR_line_MHz": 0.02}, "Li2": {"Vzz_1e21_V_per_m2": -0.054, "asymmetry": 0.22, "isotope": "7Li", "quadrupole_coupling_size_MHz": 0.052, "highest_NQR_line_MHz": 0.026}, "Mo": {"Vzz_1e21_V_per_m2": 11.7, "asymmetry": 0.12, "isotope": "95Mo", "quadrupole_coupling_size_MHz": 6.23, "highest_NQR_line_MHz": 1.86}, "C1": {"Vzz_1e21_V_per_m2": 2.81, "asymmetry": 0.36}, "C2": {"Vzz_1e21_V_per_m2": 3.93, "asymmetry": 0.43}, "O1": {"Vzz_1e21_V_per_m2": 2.28, "asymmetry": 0.59, "isotope": "17O", "quadrupole_coupling_size_MHz": 1.41, "highest_NQR_line_MHz": 0.4}, "O2": {"Vzz_1e21_V_per_m2": -13.9, "asymmetry": 0.81, "isotope": "17O", "quadrupole_coupling_size_MHz": 8.57, "highest_NQR_line_MHz": 2.34}, "O3": {"Vzz_1e21_V_per_m2": 2.71, "asymmetry": 0.48, "isotope": "17O", "quadrupole_coupling_size_MHz": 1.68, "highest_NQR_line_MHz": 0.483}, "O4": {"Vzz_1e21_V_per_m2": -12.8, "asymmetry": 0.45, "isotope": "17O", "quadrupole_coupling_size_MHz": 7.9, "highest_NQR_line_MHz": 2.29}, "O5": {"Vzz_1e21_V_per_m2": 10.1, "asymmetry": 0.85, "isotope": "17O", "quadrupole_coupling_size_MHz": 6.24, "highest_NQR_line_MHz": 1.69}, "N": {"Vzz_1e21_V_per_m2": -7.06, "asymmetry": 0.43, "Vzz_axis": "at 66° to the line to its nearest atom, an H", "isotope": "14N", "quadrupole_coupling_size_MHz": 3.49, "highest_NQR_line_MHz": 2.99}, "H1": {"Vzz_1e21_V_per_m2": 3.22, "asymmetry": 0.13, "isotope": "2H", "quadrupole_coupling_size_MHz": 0.223, "highest_NQR_line_MHz": 0.174}, "H2": {"Vzz_1e21_V_per_m2": 2.69, "asymmetry": 0.07, "isotope": "2H", "quadrupole_coupling_size_MHz": 0.186, "highest_NQR_line_MHz": 0.143}, "H3": {"Vzz_1e21_V_per_m2": 3.22, "asymmetry": 0.13, "isotope": "2H", "quadrupole_coupling_size_MHz": 0.223, "highest_NQR_line_MHz": 0.174}, "H4": {"Vzz_1e21_V_per_m2": 3.92, "asymmetry": 0.12, "isotope": "2H", "quadrupole_coupling_size_MHz": 0.271, "highest_NQR_line_MHz": 0.211}, "H5": {"Vzz_1e21_V_per_m2": 2.72, "asymmetry": 0.06, "isotope": "2H", "quadrupole_coupling_size_MHz": 0.188, "highest_NQR_line_MHz": 0.144}}}, "structure": {"cell": {"a": 12.812, "b": 14.209, "c": 5.093, "beta": 96.19}, "sites": [["Li", "4g", 0, 0.0993, 0], ["Li", "4h", 0, 0.217, 0.5], ["Mo", "4i", 0.1475, 0, 0.5429], ["C", "8j", 0.1524, 0.4129, 0.6642], ["C", "8j", 0.1569, 0.3724, 0.3907], ["O", "4i", 0.0962, 0, 0.8489], ["O", "8j", 0.0935, 0.2073, 0.8594], ["O", "8j", 0.0956, 0.0975, 0.3682], ["O", "8j", 0.0932, 0.3104, 0.3095], ["O", "8j", 0.2302, 0.4031, 0.2623], ["N", "4i", 0.2867, 0, 0.2934], ["H", "4i", 0.2498, 0, 0.1054], ["H", "8j", 0.071, 0.4209, 0.7065], ["H", "8j", 0.0997, 0.2474, 1.018], ["H", "8j", 0.161, 0.1771, 0.8516], ["H", "8j", 0.1873, 0.3599, 0.8018]], "relaxed_in": "r²SCAN+U+rVV10 (U = 2.7 eV on Mo)", "starting_structure": "a measured one from the Crystallography Open Database"}, "ground_state": {"method": "r²SCAN+U+rVV10", "program": "dft", "energy_above_hull_meV_per_atom": 104, "magnetic_order": "none"}, "notes_on_the_results": {"notes": ["By Löwdin's projections, N's p orbital along the axis of Vzz holds 1.60 electrons, and the two across it 1.23 each on average. These counts move charge from anions to cations, so they compare only between sites with like neighbours, and to about 0.03 electron. In our tests such counts followed large changes of a gradient, but not always those of about 10%.", "Where the asymmetry is near 1, Vzz's sign and axis say little."]}, "run_times": {"this_property": ["r²SCAN+U+rVV10 single point with electric field gradients (52 atoms, 90 k-points): 13 s on 16 vCPUs (AMD EPYC).", "r²SCAN+U+rVV10 single point (52 atoms, 90 k-points): 17 s on 16 vCPUs (AMD EPYC).", "Together these used 8.0 vCPU-minutes."]}}